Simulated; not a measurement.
{"formula": "Rb3AlSb2", "space_group": "Ibam", "property": "orbital make-up of the electronic states", "method": {"name": "r²SCAN+rVV10, with Löwdin's projections of the states", "program": "our DFT code", "known_error": "In our tests on 61 crystals, our DFT code and VASP agreed within 0.05 eV on a centre and 1 point on a share nine times in ten, but another choice of orbitals often changes a share by 10 to 60% of itself, and typically moves a centre by 0.1 eV, or by 0.3 for an early metal's d and 0.7 for a metal's p."}, "notes": ["Our DFT code projects the states on free atoms' orbitals, made orthogonal by Löwdin's method, and our own script averages over energy, so counts and shares are approximate.", "A shell's centre is the mean energy of the middle 80% of its filled states, over all its element's atoms, and its marks are the means around their 10% and 90% points. Its count includes its share of the bonds, so a formally empty shell has one too.", "Energies are from the valence-band top, and states are counted down to −17 eV. A shell may have gaps between its marks, so its centre is a mean and needn't be a level. Weight in a distant band can pull a mark far out, and the centre too.", "The shares of the highest filled and the lowest empty state are means over any states that are degenerate with them. Those within 0.3 eV can differ, since a flatter band nearby can outweigh that state.", "These states are calculated without spin–orbit coupling, which would split Rb 4p and Sb 5p.", "The remaining notes are on the crystal's structure and ground state.", "Without spin–orbit coupling, a narrow gap in r²SCAN+rVV10 of a compound of Sb, Te, Hg or Tl can be too wide as well as too narrow."], "caution": "Some of these results are doubtful; see the notes after them.", "values": {"filled_shells": {"Rb 4p": {"electrons_per_atom": 6.0, "centre_eV": -12.24, "lower_mark_eV": -12.6, "upper_mark_eV": -12.1}, "Al 3p": {"electrons_per_atom": 2.0, "centre_eV": null, "lower_mark_eV": null, "upper_mark_eV": -1.0}, "Sb 5s": {"electrons_per_atom": 1.6, "centre_eV": -8.27, "lower_mark_eV": -9.3, "upper_mark_eV": -5.2}, "Sb 5p": {"electrons_per_atom": 4.3, "centre_eV": -1.28, "lower_mark_eV": -3.6, "upper_mark_eV": -0.3}}, "shares_within_0.3_eV_of_the_valence_band_top_percent": {"Sb 5p": 92, "the rest": 8}, "shares_within_0.3_eV_of_the_conduction_band_bottom_percent": {"Sb 5s": 15, "Sb 5p": 10, "Al 3p": 3, "the rest": 72}, "shares_of_the_highest_filled_state_percent": {"Sb 5p": 93, "the rest": 6}, "shares_of_the_lowest_empty_state_percent": {"Sb 5s": 28, "the rest": 72}}, "structure": {"cell": {"a": 8.681, "b": 15.373, "c": 7.246}, "sites": [["Rb", "4a", 0, 0, 0.25], ["Rb", "8j", 0.2058, 0.3248, 0], ["Al", "4b", 0.5, 0, 0.25], ["Sb", "8j", 0.1771, 0.5909, 0]], "relaxed_in": "r²SCAN+rVV10", "starting_structure": "a calculated one, made by putting other elements into a structure from the Materials Project or the Crystallography Open Database and relaxing it with the learned potential PET-OMat"}, "ground_state": {"method": "r²SCAN+rVV10", "program": "our DFT code", "energy_above_hull_meV_per_atom": 3, "magnetic_order": "none"}, "notes_on_the_results": {"notes": ["Part of Al 3p lies far down, among the s bands, which pull its lower mark down to −8.8 eV, and can pull its centre too, which comes out at −3.59 eV, so neither is given as a value.", "The highest energy at which Rb 4p holds most of the states is −12.01 eV, and the next band begins 2.45 eV above that.", "The rest of the states lies in shells that aren't named, such as most elements' outer s, or in no orbital, as between the atoms. At the conduction-band bottom it is so large that the named shells are a poor description. Most metals' empty p shells aren't projected on, so their neighbours' counts and shares take in part of that weight."]}, "run_times": {"this_property": ["Our DFT code, r²SCAN+rVV10 single point with density of states (12 atoms, 5×5×5 k-mesh, 9×9×9 k-mesh for the density of states): 67 s on 16 vCPUs (AMD EPYC)."]}}